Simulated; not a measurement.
{"formula": "CaAu11Al", "space_group": "C2/m", "property": "electric field gradients and quadrupole couplings", "method": {"name": "r²SCAN", "program": "dft", "known_error": "These runs use's own PAW data, which differ from the ground state's."}, "notes": ["The gradients are for atoms at rest. Vzz is the tensor's principal value of largest size. A coupling is the size of eQVzz/h, for the isotope's tabulated quadrupole moment Q (Stone, IAEA, INDC(NDS)-0833, 2021). A site's number counts its element's sites in the structure's order.", "Spin–orbit coupling is left out, which can move the gradients at and beside Au. In our tests it moved some heavy elements' by next to nothing, and Bi's in Bi₂Se₃ by over half."], "caution": "Some of these results are doubtful; see the notes after them.", "structure": {"cell": {"a": 5.524, "b": 13.277, "c": 7.076, "beta": 110.07}, "sites": [["Ca", "2a", 0, 0, 0], ["Au", "2c", 0, 0, 0.5], ["Au", "4e", 0.25, 0.25, 0], ["Au", "8j", 0.0842, 0.3949, 0.22], ["Au", "8j", 0.1685, 0.1699, 0.3496], ["Al", "2d", 0, 0.5, 0.5]], "relaxed_in": "r²SCAN", "starting_structure": "a calculated one from the Alexandria database"}, "values": {"sites": {"Ca": {"Vzz_1e21_V_per_m2": -0.46, "asymmetry": 0.63, "isotope": "43Ca", "quadrupole_coupling_size_MHz": 0.452, "highest_NQR_line_MHz": 0.093}, "Au1": {"Vzz_1e21_V_per_m2": 13.4, "asymmetry": 0.28, "Vzz_axis": "at 54° to its shortest bond (to Al)", "isotope": "197Au", "quadrupole_coupling_size_MHz": 177, "highest_NQR_line_MHz": 89.8}, "Au2": {"Vzz_1e21_V_per_m2": 18.2, "asymmetry": 0.98, "isotope": "197Au", "quadrupole_coupling_size_MHz": 241, "highest_NQR_line_MHz": 138}, "Au3": {"Vzz_1e21_V_per_m2": -17.9, "asymmetry": 0.15, "Vzz_axis": "at 41° to its shortest bond (to Al)", "isotope": "197Au", "quadrupole_coupling_size_MHz": 236, "highest_NQR_line_MHz": 119}, "Au4": {"Vzz_1e21_V_per_m2": -13.3, "asymmetry": 0.71, "Vzz_axis": "at 24° to its shortest bond (to Au)", "isotope": "197Au", "quadrupole_coupling_size_MHz": 176, "highest_NQR_line_MHz": 95.0}, "Al": {"Vzz_1e21_V_per_m2": -2.51, "asymmetry": 0.4, "isotope": "27Al", "quadrupole_coupling_size_MHz": 8.9, "highest_NQR_line_MHz": 2.59}}}, "ground_state": {"method": "r²SCAN", "program": "dft", "energy_above_hull_meV_per_atom": 15, "magnetic_order": "none"}, "notes_on_the_results": {"notes": ["By Löwdin's projections in the DFT code, Au1's d orbitals hold 9.70 electrons, and dxy + dx²−y² − (dxz + dyz)/2 − dz² is −0.01, with z along the axis of Vzz; Au2's d orbitals hold 9.74 electrons, and dxy + dx²−y² − (dxz + dyz)/2 − dz² is −0.03, with z along the axis of Vzz; Au3's d orbitals hold 9.73 electrons, and dxy + dx²−y² − (dxz + dyz)/2 − dz² is +0.04, with z along the axis of Vzz. These counts move charge from anions to cations, so they compare only between sites with like neighbours, and to about 0.03 electron. A positive imbalance makes Vzz more positive, but uneven p orbitals, which aren't counted, often outweigh it.", "The gradient at Au1, Au2, Au3 and Au4 is less sure than the known error says. Those of linear gold(I) were 11 to 38% too small, and those of square-planar gold(III) up to 1.9 mm/s off, most of all where the measured one is near zero.", "At Ca and Al, a coarser mesh of k-points may change the gradient by up to a quarter, or by 0.04 × 10²¹ V/m² where it is small.", "Where the asymmetry is near 1, Vzz's sign and axis say little."]}, "run_times": {"this_property": ["r²SCAN single point with electric field gradients (13 atoms, 864 k-points): 41 s on 16 vCPUs (Intel Xeon).", "r²SCAN single point with electric field gradients on a coarser k-mesh as a check (13 atoms, 420 k-points): 99 s on 4 vCPUs (Intel Xeon).", "r²SCAN single point (13 atoms, 420 k-points): 58 s on 16 vCPUs (Intel Xeon).", "Together these used 33 vCPU-minutes."]}}